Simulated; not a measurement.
{"formula": "Si", "space_group": "P6_3/mmc", "property": "Seebeck coefficient against doping and temperature", "of": {"carriers": "holes"}, "method": {"name": "Boltzmann equation at a constant relaxation time, on r²SCAN's bands with spin–orbit coupling", "program": "The DFT code and BoltzTraP2 26.3.1", "known_error": "In our tests on 18 doped crystals with gaps under 1 eV in r²SCAN, it missed 76 measured coefficients by 24 μV/K in the median, and nine in ten by under 100."}, "notes": ["BoltzTraP2 interpolated the bands from 293 k-points that symmetry leaves distinct, and misses further points near the edges by about 1 meV.", "Each mass is that of one parabolic band with as many holes and the same conductivity or Seebeck coefficient. Those are of the holes alone, and count the undoped crystal's own among them.", "The values without an axis are for grains of all orientations side by side.", "While one sign of carrier conducts, the coefficient depends on how the relaxation time changes with energy, and not on its length. The second set of values has scattering in proportion to the density of states, which in doped crystals missed measurements by more, nearly always falling short, and sometimes had the wrong sign.", "Doping only moves the Fermi level in the static crystal's bands, which is crude at 10²¹ per cm³. Phonon drag and polarons are left out, and whether the crystal can be so doped or so heated isn't calculated."], "caution": "Some of these results are doubtful; see the notes after them.", "values": {"net_doping_per_cm3": [1e+18, 1e+19, 1e+20, 1e+21], "seebeck_coefficient_microvolt_per_K": {"300 K": [426, 239, 88, null], "600 K": [474, 331, 152, 50], "900 K": [-51, 316, 199, 74]}, "seebeck_coefficient_with_scattering_by_density_of_states_microvolt_per_K": {"300 K": [338, 168, 58, null], "600 K": [438, 267, 107, 16], "900 K": [177, 297, 145, 27]}, "seebeck_coefficient_by_axis_microvolt_per_K": {"a": {"300 K": [426, 240, 89, null], "600 K": [464, 332, 152, 45], "900 K": [-106, 300, 196, 68]}, "c": {"300 K": [424, 235, 85, null], "600 K": [506, 329, 153, 61], "900 K": [228, 364, 208, 87]}}, "conductivity_over_relaxation_time_1e18_per_ohm_m_s": {"300 K": [0.066, 0.65, 6.5, null], "600 K": [0.069, 0.65, 6.4, 55], "900 K": [0.34, 0.7, 6.2, 54]}, "conductivity_over_relaxation_time_by_axis_1e18_per_ohm_m_s": {"a": {"300 K": [0.073, 0.73, 7.5, null], "600 K": [0.078, 0.73, 7.3, 57], "900 K": [0.42, 0.8, 7.0, 56]}, "c": {"300 K": [0.05, 0.5, 4.7, null], "600 K": [0.05, 0.48, 4.6, 50], "900 K": [0.17, 0.5, 4.6, 49]}}, "undoped_seebeck_coefficient_microvolt_per_K": {"300 K": -289, "600 K": -187, "900 K": -156}, "undoped_seebeck_coefficient_with_scattering_by_density_of_states_microvolt_per_K": {"300 K": 311, "600 K": 130, "900 K": 104}, "undoped_seebeck_coefficient_by_axis_microvolt_per_K": {"a": {"300 K": -405, "600 K": -255, "900 K": -208}, "c": {"300 K": 368, "600 K": 214, "900 K": 143}}, "undoped_conductivity_over_relaxation_time_1e18_per_ohm_m_s": {"300 K": 2.6e-05, "600 K": 0.026, "900 K": 0.35}, "undoped_conductivity_over_relaxation_time_by_axis_1e18_per_ohm_m_s": {"a": {"300 K": 3.3e-05, "600 K": 0.033, "900 K": 0.44}, "c": {"300 K": 1.2e-05, "600 K": 0.011, "900 K": 0.15}}, "undoped_carriers_of_each_sign_per_cm3": {"300 K": 160000000000000.0, "600 K": 1.6e+17, "900 K": 2.2e+18}, "fermi_level_below_the_valence_band_top_eV": {"300 K": [-0.05, 0.01, 0.13, null], "600 K": [-0.17, -0.05, 0.11, 0.49], "900 K": [-0.24, -0.13, 0.08, 0.48]}, "conductivity_mass_in_electron_masses": {"300 K": [0.43, 0.43, 0.43, null], "600 K": [0.44, 0.44, 0.44, 0.52], "900 K": [0.45, 0.45, 0.45, 0.52]}, "seebeck_mass_in_electron_masses": {"300 K": [0.59, 0.62, 0.67, null], "600 K": [0.65, 0.66, 0.67, 0.85], "900 K": [0.67, 0.68, 0.69, 0.85]}, "highest_power_factor_over_relaxation_time_1e10_W_per_m_K2_s": {"300 K": 5.3, "600 K": 15, "900 K": 29}, "doping_at_that_power_factor_per_cm3": {"300 K": 6e+19, "600 K": 1e+20, "900 K": 1e+21}, "seebeck_coefficient_at_that_power_factor_microvolt_per_K": {"300 K": 118, "600 K": 131, "900 K": 74}, "with_a_coefficient_of_at_least_100_microvolt_per_K": {"highest_power_factor_over_relaxation_time_1e10_W_per_m_K2_s": {"900 K": 29}, "doping_at_that_power_factor_per_cm3": {"900 K": 5e+20}, "seebeck_coefficient_at_that_power_factor_microvolt_per_K": {"900 K": 101}}, "gap_of_these_bands_eV": 0.59}, "structure": {"cell": {"a": 3.833, "c": 6.341}, "sites": [["Si", "4f", "1/3", "2/3", 0.0631]], "relaxed_in": "r²SCAN", "starting_structure": "a calculated one from the Materials Project"}, "ground_state": {"method": "r²SCAN", "program": "dft", "energy_above_hull_meV_per_atom": 13, "magnetic_order": "none"}, "notes_on_the_results": {"notes": ["The undoped crystal's own electrons and holes change the coefficient by 10 μV/K or more up to 10¹⁸ per cm³ at 600 K and up to 10¹⁹ at 900 K, and the second set's often at heavier doping and lower temperature too. Those values, of which some even have their sign reversed, hang on the gap, and on giving electrons and holes the same relaxation time. r²SCAN usually makes a gap too narrow. HSE06 gives these bands a gap of 0.95 eV.", "The bands have a gap of 0.59 eV, against a gap of 0.61 eV without spin–orbit coupling.", "Within 0.3 eV of their top, the valence bands have maxima at Γ (one valley) and at Γ (one valley, 0.03 eV lower).", "The undoped values hang on the gap, and the coefficient above all on the assumption that electrons and holes have the same relaxation time. At 300, 600 and 900 K the two sets disagree even in its sign, so the bands alone don't settle it. At 300 K they hold only for a perfect crystal, since a real one's defects can outnumber so few carriers. At 300 K the coefficient can be tens of μV/K off, since the sums count no state over 18 kT from the Fermi level.", "A null Seebeck coefficient at one doping is where the Fermi level would lie over 0.5 eV beyond the gap, which wasn't calculated.", "The highest power factor is sought among the dopings of 10¹⁷ to 10²¹ per cm³ that give the coefficient the carriers' own sign, and leave the Fermi level within 0.5 eV of the gap. At 900 K it is still rising at one of those limits. At 900 K its coefficient is under 100 μV/K in size, so the carriers' own conduction of heat would leave a poor thermoelectric.", "The remaining notes are on the crystal's structure and ground state.", "Another structure of this formula, a measured one (COD 4104917) in space group Fd-3m, lies 13 meV per atom below the crystal.", "At its size, the gap in r²SCAN is typically 20 to 40% too narrow, by our tests, and can be under half the real one."]}, "run_times": {"this_property": ["r²SCAN+SOC single point with band energies (4 atoms, 320 k-points, bands at 56 k-points): 9 s on 4 vCPUs (AMD EPYC).", "r²SCAN+SOC single point with band energies, 2 runs (4 atoms, 320 k-points): 6 s (bands at 132 k-points) and 17 s (bands at 145 k-points) on 16 vCPUs (AMD EPYC).", "BoltzTraP2, band interpolation and Boltzmann transport (4 atoms, 6 bands, 293 irreducible k-points): 9 s on 4 vCPUs (AMD EPYC).", "BoltzTraP2, band interpolation and search for valleys (4 atoms, 6 bands, 293 irreducible k-points): 5 s on 4 vCPUs (AMD EPYC).", "Together these used 7.7 vCPU-minutes."]}}